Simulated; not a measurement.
{"formula": "CsUSe2", "space_group": "R-3m", "property": "optical response and colour of a metal", "method": {"name": "r²SCAN+rVV10", "program": "dft", "known_error": "In our tests on 21 metals, its reflectance near 633 nm missed the measured one by 4 percentage points in the median, but by 19 to 28 in copper, TiN and AuAl₂, and in an earlier test by 38 in VN."}, "notes": ["The spectrum is that of independent particles, without local fields or spin–orbit coupling. The free electrons' damping isn't calculated, but taken as 0.1 eV. The transitions between bands are smeared by 0.1 eV, and their lifetimes, which would smooth peaks and dips, are left out.", "A reflectance is a flat surface's at normal incidence, and the colour is that of its mirror reflection in daylight. They and ε are means over polarisations. The film is free-standing and has that mean ε, and the sunlight is AM1.5G. The sphere is far smaller than the wavelength, and a value for a range is a mean over photon energy. The dip is the lowest clear local minimum from 390 to 750 nm, and its place is only rough.", "The remaining notes are on the crystal's structure and ground state.", "A partly filled 5f shell has several states in r²SCAN, and a calculation can end in one that is up to 0.1 eV per atom above the lowest, with another gap and another ranking of the magnetic orders.", "The ground state's moments on uranium are the spins alone, without the orbital moments that spin–orbit coupling brings. The real moments on uranium, and their order, may be quite different, or they may vanish.", "r²SCAN puts the filled 5f levels of uranium too high and the empty ones too low, which can close a gap, and then makes its magnetic order unreliable.", "r²SCAN+rVV10 can give a metal moments that are too large, or that the real one lacks, and can choose the wrong order."], "caution": "Some of these results are doubtful; see the notes after them.", "structure": {"cell": {"a": 4.297, "c": 25.226}, "sites": [["Cs", "3a", 0, 0, 0], ["U", "3b", 0, 0, 0.5], ["Se", "6c", 0, 0, 0.2309]], "relaxed_in": "r²SCAN+rVV10", "starting_structure": "a calculated one from the Alexandria database"}, "values": {"unscreened_plasma_energy_of_free_electrons_eV": null, "polarisation_of_plasmon_and_onset": "none, as they are those of the mean ε", "lowest_plasmon_eV": null, "interband_onset_eV": null, "reflectance_percent": {"450 nm": 19, "550 nm": 14, "633 nm": 12, "650 nm": 11}, "permittivity_at_633_nm": {"ε1": 3.9, "ε2": 0.97}, "dip_in_reflectance": {"wavelength_nm": 670, "reflectance_percent": 11}, "interband_ε2": {"0.5 eV": 9.0, "0.75 eV": 5.6, "1 eV": 3.5, "1.25 eV": 2.0, "1.5 eV": 2.5, "2 eV": 0.9, "3 eV": 1.1, "5 eV": 4.5}, "colour_CIELAB": {"L*": 44, "a*": 0, "b*": -11, "C*": 11}, "sunlight_absorbed_by_an_opaque_piece_percent": 82, "daylight_through_a_10_nm_film_percent": 90, "width_of_hyperbolic_range_eV": 0.0, "absorption_of_a_small_sphere_in_water_um2_per_um3": {"400 to 700 nm": 2.5, "700 to 1350 nm": 7.2}, "mean_interband_ε2_from_800_to_2500_nm": 4.0}, "ground_state": {"method": "r²SCAN+rVV10", "program": "dft", "energy_above_hull_meV_per_atom": 0, "magnetic_order": "ferromagnetic", "kind_of_order_is_decided_in_this_method": false}, "notes_on_the_results": {"notes": ["In this method it is a semimetal, whose few free carriers depend on how the Fermi level is smeared. Their plasma energy comes out about 0.7 eV (0.8 across c and 0.3 along c), which is too rough to count as a value, and the plasmon gets none either.", "Up to 8 eV, the mean ε₂ of the transitions between bands has local peaks of 2.8 at 1.6 eV, 5.7 at 4.6 eV and 8.4 at 6.9 eV. It is already over 1 at 0.3 eV, the lowest energy that is looked at, so no onset is given. But it falls under 1 higher up. Counting only energies below 5 eV, it stays there longest from 1.94 eV, and that stretch ends at 2.98 eV.", "At 633 nm, depending on the polarisation, it reflects 10% across c and 16% along c, a contrast of 6 points.", "Between 0.5 and 5 eV, a small sphere of it in water absorbs with its most prominent peak at 1.68 eV, where its cross-section for each volume is 9.8 μm² per μm³ and ε is 2.2 + 3.4i for the polarisation that absorbs most. By 5 eV that cross-section has risen further, to 32. The sphere's plasmon needs ε₁ near −3.5 and a small ε₂.", "From 0.3 eV, the lowest energy that is looked at, to 0.63 eV, ε₁ is negative for one polarisation and positive for another, and that is the widest of several such stretches. But to count as hyperbolic it has to be larger in size than ε₂ in both, and no such range is 0.05 eV wide. Within that stretch it comes nearest at 0.40 eV, where ε is −4.5 + 19i across c and 4.2 + 2.6i along c.", "These are the figures of the magnetic order that is given, and can change much with that order. The plasma energy and colour can be far off if the moments are false. Correlation, which makes the electrons of a narrow f band heavier, is left out, so the real plasma energies are probably lower. r²SCAN+rVV10 misplaces the f levels of uranium, so the transitions from or to them are unreliable.", "The remaining notes are on the crystal's structure and ground state.", "The magnetic order is undecided, since the lowest states are too close to rank with confidence.", "The ground state's bands, in r²SCAN+rVV10, touch or overlap only slightly, and that functional can close a real gap.", "Spin–orbit coupling takes the ground state's density of states at the Fermi level from 0.10 to 0.25 per eV per atom."]}, "run_times": {"this_property": ["r²SCAN+rVV10 single point with independent-particle optics (4 atoms, 2,048 k-points, 49 empty bands, k·p interpolation between the k-points, spin-polarised): 44 min on 16 vCPUs (Intel Xeon)."]}}